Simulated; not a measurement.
{"formula": "SrLa2YS4", "space_group": "P2/m", "property": "Bader charges", "method": {"name": "r²SCAN, with Bader's analysis of the density", "program": "our DFT code", "known_error": "In our tests on over 100 crystals, our DFT code's and VASP's mean charges of an element differed by 0.01 e in the median, and by about 0.3 e at most, in perchlorates, where our DFT code's match a calculation with all the electrons."}, "notes": ["Sites are numbered by element in the order of the structure's list, and are given only where an element's atoms differ by 0.05 e or more.", "A Bader charge is not an oxidation state: in a salt it's usually smaller, and in an alloy it also counts how the atoms share the space.", "Our own script averages the atoms' charges, and gives any maximum of the density on a bond between two like atoms of a non-metal or metalloid to those atoms.", "Electrons between the atoms, as in an electride, count as an atom's unless the density has a maximum there."], "values": {"mean_charges_e": {"Sr": 1.42, "La": 1.56, "Y": 1.83, "S": -1.59}, "charges_of_unlike_sites_e": {"La1": 1.52, "La2": 1.61}, "mean_basin_volumes_Å3": {"Sr": 17.7, "La": 23.1, "Y": 16.0, "S": 29.4}}, "structure": {"cell": {"a": 7.127, "b": 4.093, "c": 7.158, "beta": 109.08}, "sites": [["Sr", "1a", 0, 0, 0], ["La", "1f", 0, 0.5, 0.5], ["La", "1g", 0.5, 0, 0.5], ["Y", "1e", 0.5, 0.5, 0], ["S", "2m", 0.2645, 0, 0.7649], ["S", "2n", 0.2582, 0.5, 0.2426]], "relaxed_in": "r²SCAN", "starting_structure": "a calculated one from the Alexandria database"}, "ground_state": {"method": "r²SCAN", "program": "our DFT code", "energy_above_hull_meV_per_atom": 48, "magnetic_order": "none"}, "run_times": {"this_property": ["Our DFT code, r²SCAN single point with Bader charges (8 atoms, 420 k-points): 8 s on 16 vCPUs (AMD EPYC)."]}}